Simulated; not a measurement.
{"formula": "K2NaMoF6", "space_group": "Fm-3m", "property": "refractive index and optical absorption", "method": {"name": "r²SCAN+U by independent particles, moved to HSE06's gap, without excitons, local fields, phonons or spin–orbit coupling", "program": "dft", "known_error": "We have no test on magnets, and in our tests on 54 other crystals with direct gaps over 1.2 eV, it missed the refractive index measured below the gap by 3% on average."}, "notes": ["In a magnet one shift for all transitions is crude, and those within an ion's own shell, which colour many such crystals, are missing.", "The onsets share the error of HSE06's gap. In our one test on a magnet of a 4d or 5d metal HSE06's gap was about 2 eV wider than the measured one, and in 44 magnetic insulators of 3d metals it missed by 0.7 eV on average.", "The remaining notes are on the crystal's structure and ground state.", "A real form can lie above another if it is made at high pressure or temperature. DFT can also misrank two forms, as r²SCAN puts rutile above anatase, and hcp Co above bcc.", "The gap in r²SCAN+U may be too narrow, but a U on Mo or W can also open a gap in a crystal that is really a metal.", "r²SCAN+U can choose the wrong magnetic order, or give one to a crystal that really has none."], "caution": "The crystal's structure or ground state is in some doubt; see the notes after the results.", "values": {"refractive_index_at_long_wavelengths": 1.49, "electronic_permittivity": 2.21, "refractive_index_at_589_nm": 1.5, "abbe_number": 69, "onset_of_direct_absorption_at_1_per_μm_eV": 7.88, "onset_above_band_gap_eV": 3.58, "onset_of_direct_absorption_at_10_per_μm_eV": 8.34, "direct_absorption_at_589_nm_per_μm": 0, "efficiency_of_an_ideal_solar_cell_0.5_μm_thick_by_direct_absorption_percent": 0.0}, "structure": {"cell": {"a": 8.498}, "sites": [["K", "8c", 0.25, 0.25, 0.25], ["Na", "4a", 0, 0, 0], ["Mo", "4b", 0.5, 0.5, 0.5], ["F", "24e", 0.2585, 0, 0]], "relaxed_in": "r²SCAN+U (U = 2.7 eV on Mo)", "starting_structure": "a measured one from the Crystallography Open Database"}, "ground_state": {"method": "r²SCAN+U", "program": "dft", "energy_above_hull_meV_per_atom": 8, "magnetic_order": "ferromagnetic", "kind_of_order_is_decided_in_this_method": false}, "notes_on_the_results": {"notes": ["Every transition is moved down by 0.02 eV, which makes the least direct gap 4.49 eV, as in HSE06. The band gap in HSE06 is 4.30 eV, and without phonons nothing is absorbed between the two.", "The transition across r²SCAN+U's least direct gap, at Γ, is forbidden or nearly so: its Kane energy 2|p|²/m is under 0.01 eV. No transition at that point up to 3.0 eV higher has a mean Kane energy of 1 eV.", "Direct absorption that is under 1 per μm, but can still matter in a thick piece, begins at the least direct gap of 4.49 eV.", "Up to 11 eV, the mean ε₂, smoothed, has peaks of 2.3 at 8.7 eV, 2.3 at 9.4 eV and 2.7 at 10.3 eV.", "The remaining notes are on the crystal's structure and ground state.", "The crystal lies 8 meV per atom above another structure of this formula, one from Alexandria in space group P2_1/c.", "The magnetic order is undecided, since the lowest states are too close to rank with confidence.", "The gap depends on the order: in r²SCAN+U and on the same k-points, another state, with opposed spins and no net moment, has a gap that is 0.11 eV wider."]}, "run_times": {"this_property": ["HSE06 single point with band energies (10 atoms, 3×3×3 k-mesh, bands at 3 k-points, spin-polarised): 13 s on 16 vCPUs (AMD EPYC).", "PBEsol+U single point (10 atoms, 16 k-points, spin-polarised): 4 s on 4 vCPUs (Intel Xeon 6975P-C).", "HSE06 single point (10 atoms, 3×3×3 k-mesh, spin-polarised): 9 s on 16 vCPUs (AMD EPYC).", "r²SCAN+U single point with independent-particle optics, 2 runs (10 atoms, 6×6×6 k-mesh, spin-polarised): 16 s (1 k-point for the optics, 26 empty bands) and 2.2 min (38 empty bands) on 4 vCPUs.", "Together these used 16 vCPU-minutes."]}}